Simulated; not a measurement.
{"material": "amorphous GeSiO₄ on 4H-SiC", "family": "amorphous insulators on GaN and silicon carbide", "design": {"channel": "4H-SiC", "host": "Ge", "guest": "Si", "share": 0.5, "nitrogen": 0}, "what": "one cell of amorphous GeSiO₄", "formula": "Ge19O76Si19", "method": "Quenched from the melt with the learned potential PET-MAD, which also gave the vibrations, and relaxed with its cell in r²SCAN (our DFT code). The gap with vibrations is from one snapshot, so its difference from the gap at rest is noisy. A gap is at Γ. It passes over one filled level for every 20 anions, and up to as many empty ones that are spread over fewer than ten atoms. The optical permittivity is from r²SCAN in VASP.", "check_against_measurements": {"summary": "Barriers for holes were compared with 18 photoemission values from three groups, mostly of simple oxides on GaN. A change of insulator within one group's values was 0.63 eV off, against 1.03 eV for predicting no change, but among the metal oxides alone it was hardly better than predicting no change. Barriers for electrons failed the same check (1.6 eV off, no better than no change), and oxynitrides, the interface's own dipole and the other properties are unchecked.", "properties": {"barrier for holes": {"bar": "missed, with an error in a change of 0.63 eV, where 0.5 was allowed and predicting no change gives 1.03", "least_change_taken_as_resolved": "0.65 eV"}}, "failed": {"barrier for electrons": "an error in a change of 1.63 eV, against a bar of 0.50 and 1.60 for predicting no change"}}, "known_limit": "Against 12 measured cases on GaN and SiC, ten of this method's conduction edges were within about 0.8 eV, as often high as low. MgO's was about 3 eV too low, and that of an oxide of Al and Ti 1.5 eV too high. So a change in the barrier for electrons between insulators was no better than predicting none.", "caveats": ["By our own rule, a cell is partly crystallised if its cations' strongest Bragg peak is over half a perfect crystal's. Glassy ones have 0.15 to 0.4 of it, and some lie between.", "The hybrid's gaps of these glasses can miss those of real films by about 2 eV either way. Silica's is 9.9 eV against a measured 8.9 (Afanas'ev and Stesmans, 2000), and MgO's barriers on GaN are 2.3 eV for holes and 0.1 for electrons, against a measured 1.2 and 2.8 (Supardan and colleagues, 2019)."], "quench_ps": 14.1, "partly_crystallised": false, "density_g_cm3": 2.774, "optical_permittivity_zz": 2.216, "gap_ev": {"r2scan": 4.604, "hse06": 5.829, "dielectric_dependent_pbe0": 8.799, "dielectric_dependent_pbe0_with_vibrations": 8.529}, "cations": {"Ge": {"anions_around": 4.0, "median_bond_angstrom": 1.747}, "Si": {"anions_around": 4.0, "median_bond_angstrom": 1.621}}, "largest_force_left_ev_angstrom": 0.011, "structure_from_learned_potential": {"lattice_angstrom": [[12.346, 0.0, 0.0], [0.0, 12.346, 0.0], [0.0, 0.0, 12.346]], "sites_fractional": [["Ge", 0.9265, 0.868, 0.4996], ["O", 0.457, 0.0468, 0.0705], ["O", 0.3905, 0.6907, 0.1283], ["O", 0.6375, 0.1499, 0.9961], ["O", 0.532, 0.7227, 0.7197], ["O", 0.8476, 0.6695, 0.9534], ["Ge", 0.9012, 0.9417, 0.2717], ["Ge", 0.8044, 0.6453, 0.5351], ["O", 0.3243, 0.7261, 0.6849], ["Si", 0.0322, 0.1333, 0.3626], ["O", 0.4491, 0.243, 0.9778], ["O", 0.982, 0.1153, 0.484], ["Si", 0.4076, 0.9969, 0.7877], ["O", 0.7188, 0.7129, 0.624], ["O", 0.2557, 0.9244, 0.4395], ["O", 0.7921, 0.9576, 0.1853], ["O", 0.7334, 0.6112, 0.4153], ["Si", 0.8351, 0.6377, 0.0832], ["O", 0.9233, 0.9381, 0.6217], ["O", 0.1392, 0.8223, 0.5969], ["Si", 0.4483, 0.7435, 0.2359], ["Ge", 0.8286, 0.1762, 0.7629], ["O", 0.3073, 0.1246, 0.5002], ["O", 0.1777, 0.7181, 0.4217], ["Ge", 0.603, 0.3411, 0.3734], ["Si", 0.4996, 0.3541, 0.9284], ["O", 0.1547, 0.0918, 0.3532], ["O", 0.9567, 0.6535, 0.1348], ["O", 0.6403, 0.0916, 0.5894], ["O", 0.4288, 0.4609, 0.6272], ["O", 0.5763, 0.0521, 0.2422], ["O", 0.689, 0.2728, 0.4652], ["O", 0.0003, 0.8096, 0.9978], ["O", 0.3033, 0.354, 0.4673], ["Si", 0.5461, 0.0008, 0.5749], ["Si", 0.5287, 0.97, 0.1502], ["O", 0.3559, 0.7495, 0.3273], ["O", 0.2109, 0.5276, 0.5952], ["O", 0.9093, 0.332, 0.5142], ["Ge", 0.9651, 0.4512, 0.5749], ["Ge", 0.7803, 0.3985, 0.18], ["O", 0.5396, 0.6854, 0.5077], ["Si", 0.0276, 0.7652, 0.1194], ["O", 0.4494, 0.0123, 0.6636], ["O", 0.252, 0.4702, 0.8173], ["O", 0.0363, 0.4417, 0.6982], ["Si", 0.7138, 0.2579, 0.9823], ["Ge", 0.4897, 0.1029, 0.3414], ["O", 0.8385, 0.9092, 0.3965], ["O", 0.6133, 0.9136, 0.0683], ["Ge", 0.2544, 0.6482, 0.13], ["Ge", 0.7415, 0.8663, 0.0921], ["Si", 0.4172, 0.7449, 0.7775], ["Si", 0.2741, 0.654, 0.362], ["O", 0.905, 0.8265, 0.8001], ["Ge", 0.3297, 0.5399, 0.916], ["O", 0.5481, 0.6674, 0.2801], ["O", 0.5398, 0.2781, 0.6083], ["Si", 0.8912, 0.7922, 0.9258], ["Si", 0.508, 0.125, 0.9779], ["Ge", 0.1884, 0.7559, 0.7095], ["O", 0.4746, 0.8684, 0.2115], ["Si", 0.1609, 0.8391, 0.4687], ["O", 0.7858, 0.519, 0.1047], ["O", 0.8029, 0.2364, 0.8876], ["O", 0.0476, 0.892, 0.4294], ["O", 0.4304, 0.4572, 0.9704], ["O", 0.2324, 0.5868, 0.2563], ["O", 0.5, 0.2443, 0.3532], ["O", 0.4148, 0.8691, 0.8205], ["O", 0.1572, 0.7503, 0.1265], ["O", 0.4888, 0.0676, 0.8618], ["O", 0.0352, 0.2609, 0.3308], ["O", 0.8167, 0.0347, 0.7749], ["O", 0.2352, 0.5657, 0.018], ["O", 0.7442, 0.2482, 0.6752], ["Si", 0.4496, 0.3406, 0.6781], ["O", 0.628, 0.3571, 0.9588], ["O", 0.8823, 0.4127, 0.276], ["Si", 0.6553, 0.2221, 0.5836], ["O", 0.3931, 0.6595, 0.8742], ["O", 0.9912, 0.85, 0.2125], ["O", 0.9574, 0.0703, 0.2768], ["O", 0.5524, 0.4677, 0.4186], ["O", 0.0219, 0.0056, 0.8116], ["O", 0.8541, 0.5338, 0.6047], ["O", 0.3374, 0.271, 0.6747], ["O", 0.9592, 0.2018, 0.7114], ["O", 0.3573, 0.0675, 0.304], ["O", 0.1374, 0.0556, 0.6396], ["O", 0.5954, 0.8802, 0.5865], ["O", 0.4927, 0.3535, 0.7985], ["Ge", 0.1552, 0.5153, 0.7234], ["Ge", 0.041, 0.1565, 0.606], ["O", 0.9168, 0.728, 0.5144], ["O", 0.2841, 0.0438, 0.8046], ["O", 0.7544, 0.7307, 0.1348], ["O", 0.1768, 0.857, 0.8054], ["Ge", 0.2674, 0.247, 0.5535], ["O", 0.1285, 0.264, 0.5736], ["Ge", 0.9619, 0.3683, 0.3831], ["Ge", 0.5904, 0.6056, 0.4019], ["Si", 0.5945, 0.7509, 0.6081], ["Ge", 0.1569, 0.992, 0.7656], ["O", 0.3488, 0.575, 0.4344], ["O", 0.6589, 0.3773, 0.249], ["O", 0.7854, 0.2912, 0.0881], ["O", 0.5034, 0.0179, 0.4533], ["Ge", 0.3263, 0.4784, 0.5311], ["O", 0.8016, 0.8792, 0.9664], ["O", 0.1147, 0.6468, 0.7588], ["Si", 0.2683, 0.0494, 0.3991], ["Si", 0.916, 0.9497, 0.7528], ["O", 0.0276, 0.4815, 0.4458]]}, "structure_after_r2scan": {"lattice_angstrom": [[12.55, -0.083, -0.12], [-0.083, 12.06, 0.068], [-0.12, 0.068, 12.379]], "sites_fractional": [["Ge", 0.9263, 0.8711, 0.5015], ["O", 0.4634, 0.0436, 0.0616], ["O", 0.386, 0.6851, 0.1267], ["O", 0.641, 0.1487, 0.9871], ["O", 0.5261, 0.7148, 0.7222], ["O", 0.8486, 0.6684, 0.9578], ["Ge", 0.9073, 0.9457, 0.2712], ["Ge", 0.7964, 0.6447, 0.5411], ["O", 0.3232, 0.7288, 0.679], ["Si", 0.0386, 0.1396, 0.3619], ["O", 0.456, 0.2452, 0.9761], ["O", 0.9913, 0.1172, 0.4825], ["Si", 0.4059, 0.9997, 0.7828], ["O", 0.7118, 0.7072, 0.6308], ["O", 0.2506, 0.9216, 0.4398], ["O", 0.7998, 0.9636, 0.1833], ["O", 0.7271, 0.6149, 0.4188], ["Si", 0.8386, 0.6372, 0.0875], ["O", 0.9264, 0.9432, 0.6228], ["O", 0.1338, 0.8109, 0.5933], ["Si", 0.4428, 0.742, 0.233], ["Ge", 0.8329, 0.1805, 0.7614], ["O", 0.3069, 0.1229, 0.4986], ["O", 0.1722, 0.7154, 0.4126], ["Ge", 0.6011, 0.3394, 0.37], ["Si", 0.506, 0.3593, 0.927], ["O", 0.157, 0.0947, 0.3484], ["O", 0.9593, 0.6528, 0.1388], ["O", 0.6329, 0.0943, 0.5919], ["O", 0.4273, 0.4677, 0.6286], ["O", 0.5737, 0.0532, 0.2408], ["O", 0.6888, 0.2729, 0.4623], ["O", 0.9997, 0.8134, 0.0002], ["O", 0.303, 0.3554, 0.469], ["Si", 0.541, 0.0001, 0.5755], ["Si", 0.5321, 0.9689, 0.1466], ["O", 0.3498, 0.7515, 0.32], ["O", 0.2086, 0.5238, 0.5984], ["O", 0.9153, 0.3256, 0.5184], ["Ge", 0.9591, 0.4524, 0.5791], ["Ge", 0.7768, 0.3927, 0.182], ["O", 0.5363, 0.6828, 0.51], ["Si", 0.0299, 0.767, 0.1212], ["O", 0.443, 0.0134, 0.6581], ["O", 0.2513, 0.4575, 0.8197], ["O", 0.0324, 0.4407, 0.7011], ["Si", 0.7169, 0.26, 0.9779], ["Ge", 0.4865, 0.0977, 0.3391], ["O", 0.8428, 0.9131, 0.3943], ["O", 0.6186, 0.9106, 0.0727], ["Ge", 0.2513, 0.6427, 0.1281], ["Ge", 0.7472, 0.869, 0.093], ["Si", 0.4137, 0.7435, 0.775], ["Si", 0.2697, 0.6538, 0.358], ["O", 0.9053, 0.8261, 0.8023], ["Ge", 0.3269, 0.5342, 0.9167], ["O", 0.542, 0.6689, 0.2818], ["O", 0.5483, 0.2917, 0.6071], ["Si", 0.8913, 0.7939, 0.9284], ["Si", 0.5128, 0.1255, 0.9706], ["Ge", 0.1899, 0.7521, 0.7077], ["O", 0.4713, 0.8683, 0.2052], ["Si", 0.1558, 0.8347, 0.4668], ["O", 0.7875, 0.5167, 0.109], ["O", 0.8043, 0.2431, 0.8838], ["O", 0.0444, 0.8909, 0.4299], ["O", 0.4356, 0.4611, 0.9687], ["O", 0.231, 0.5798, 0.2547], ["O", 0.4974, 0.2415, 0.3536], ["O", 0.4151, 0.8698, 0.8179], ["O", 0.1572, 0.748, 0.1251], ["O", 0.4898, 0.0724, 0.8534], ["O", 0.0446, 0.272, 0.3361], ["O", 0.8228, 0.0361, 0.7766], ["O", 0.2347, 0.556, 0.018], ["O", 0.7493, 0.2501, 0.6708], ["Si", 0.4559, 0.345, 0.677], ["O", 0.633, 0.3625, 0.9583], ["O", 0.8724, 0.4027, 0.2841], ["Si", 0.6562, 0.2263, 0.5825], ["O", 0.381, 0.66, 0.8722], ["O", 0.9973, 0.855, 0.2127], ["O", 0.9606, 0.079, 0.2763], ["O", 0.5495, 0.4658, 0.4143], ["O", 0.0271, 0.0062, 0.8134], ["O", 0.8454, 0.5277, 0.6074], ["O", 0.3498, 0.2656, 0.6728], ["O", 0.962, 0.2039, 0.7108], ["O", 0.3548, 0.0636, 0.3032], ["O", 0.1364, 0.0551, 0.6396], ["O", 0.5908, 0.8788, 0.5943], ["O", 0.4989, 0.3588, 0.7976], ["Ge", 0.1555, 0.5067, 0.726], ["Ge", 0.0435, 0.1609, 0.607], ["O", 0.9081, 0.7295, 0.5236], ["O", 0.2856, 0.0463, 0.8025], ["O", 0.762, 0.7316, 0.139], ["O", 0.1785, 0.8548, 0.8024], ["Ge", 0.2708, 0.2452, 0.5563], ["O", 0.1367, 0.2684, 0.5834], ["Ge", 0.9611, 0.3705, 0.3877], ["Ge", 0.5865, 0.607, 0.4032], ["Si", 0.5897, 0.7462, 0.6133], ["Ge", 0.1584, 0.9931, 0.7664], ["O", 0.3439, 0.5803, 0.4373], ["O", 0.6545, 0.3725, 0.2443], ["O", 0.7856, 0.2869, 0.0878], ["O", 0.5026, 0.0112, 0.4513], ["Ge", 0.3233, 0.4815, 0.5344], ["O", 0.8033, 0.8817, 0.967], ["O", 0.1228, 0.6407, 0.7656], ["Si", 0.267, 0.0483, 0.3969], ["Si", 0.9204, 0.9515, 0.7541], ["O", 0.0149, 0.4923, 0.4505]]}, "run_times": ["r²SCAN and HSE06 on the channel's crystal in our DFT code (8 atoms): 8 s on 16 vCPUs (Intel Xeon).", "melt, quench and vibrations of the glass with PET-MAD, 6 runs (114 atoms): 1,034 to 2,218 s each on 4 vCPUs (AMD EPYC, Intel Xeon).", "r²SCAN relaxation of the glass in our DFT code, 6 runs (114 atoms): 96 to 491 s each on 16 vCPUs (AMD EPYC).", "levels of the glass in our DFT code, once with HSE06 and twice with dielectric-dependent PBE0, 6 runs (114 atoms): 272 to 315 s each on 16 vCPUs (AMD EPYC).", "melt and quench of the insulator on the channel with PET-MAD, 10 runs (288 atoms): 1,221 to 1,894 s each on 16 vCPUs (AMD EPYC, Intel Xeon).", "r²SCAN relaxation of the stack in our DFT code, 10 runs (384 atoms): 221 to 1,138 s each on 16 vCPUs (AMD EPYC, Intel Xeon)."]}